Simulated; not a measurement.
{"formula": "Mg6PdIn5", "space_group": "Cmmm", "property": "optical response and colour of a metal", "method": {"name": "r²SCAN", "program": "dft", "known_error": "In our tests on 21 metals, its reflectance near 633 nm missed the measured one by 4 percentage points in the median, but by 19 to 28 in copper, TiN and AuAl₂, and in an earlier test by 38 in VN."}, "notes": ["The spectrum is that of independent particles, without local fields or spin–orbit coupling. The free electrons' damping isn't calculated, but taken as 0.1 eV. The transitions between bands are smeared by 0.1 eV, and their lifetimes, which would smooth peaks and dips, are left out.", "A reflectance is a flat surface's at normal incidence, and the colour is that of its mirror reflection in daylight. They and ε are means over polarisations. The film is free-standing and has that mean ε, and the sunlight is AM1.5G. The sphere is far smaller than the wavelength, and a value for a range is a mean over photon energy. The dip is the lowest clear local minimum from 390 to 750 nm, and its place is only rough.", "The lowest plasmon is taken as the first energy at which ε₁ rises through zero with an ε₂ under 2, or under 5 if that zero is sharp. The strongest peak of energy loss can lie far higher. Over 8 eV ε₁ often grazes zero, so the plasmon can be many eV wide, and another zero could have counted. Its energy hasn't been tested against measurement."], "values": {"unscreened_plasma_energy_of_free_electrons_eV": 7.13, "least_unscreened_plasma_energy_over_polarisations_eV": 6.61, "polarisation_of_plasmon_and_onset": "along a", "lowest_plasmon_eV": 11.95, "interband_onset_eV": null, "reflectance_percent": {"450 nm": 78, "550 nm": 79, "633 nm": 74, "650 nm": 74}, "permittivity_at_633_nm": {"ε1": -21, "ε2": 23}, "dip_in_reflectance": {"wavelength_nm": 650, "reflectance_percent": 74}, "interband_ε2": {"0.5 eV": 111, "0.75 eV": 46, "1 eV": 30, "1.25 eV": 26, "1.5 eV": 28, "2 eV": 22, "3 eV": 7.8, "5 eV": 2.2}, "plasmonic_quality_−ε1/ε2_at_633_nm": 0.9, "colour_CIELAB": {"L*": 91, "a*": -3, "b*": 0, "C*": 3}, "sunlight_absorbed_by_an_opaque_piece_percent": 19, "daylight_through_a_10_nm_film_percent": 16, "width_of_hyperbolic_range_eV": 0.0, "absorption_of_a_small_sphere_in_water_um2_per_um3": {"400 to 700 nm": 8.8, "700 to 1350 nm": 2.6}, "mean_interband_ε2_from_800_to_2500_nm": 40}, "structure": {"cell": {"a": 4.461, "b": 13.32, "c": 8.586}, "sites": [["Mg", "4k", 0, 0, 0.2393], ["Mg", "8n", 0, 0.3381, 0.2309], ["Pd", "2b", 0.5, 0, 0], ["In", "2c", 0.5, 0, 0.5], ["In", "4i", 0, 0.1547, 0], ["In", "4j", 0, 0.1693, 0.5]], "relaxed_in": "r²SCAN", "starting_structure": "a calculated one from the Alexandria database"}, "ground_state": {"method": "r²SCAN", "program": "dft", "energy_above_hull_meV_per_atom": 30, "magnetic_order": "none"}, "notes_on_the_results": {"notes": ["The free electrons' plasma energy is 7.13 eV (7.6 along a, 6.6 along b and 7.1 along c). The plasmon is given for light polarised along a, where the crystal conducts best. With the transitions between bands, the lowest plasmon lies at 11.95 eV, where that polarisation's ε₁ rises through zero and ε₂, with the free electrons' part, is 0.23.", "For light polarised along a, the ε₂ of the transitions between bands is already over 1 at 0.3 eV, the lowest energy that is looked at, so no onset is given. A clear window, in which it stays under 1 just above the plasmon, is looked for only where the plasmon lies under 5 eV.", "At 633 nm, by axis, ε is −29 + 22i along a, −27 + 21i along b and −5.7 + 24i along c. Depending on the polarisation, it reflects 81% along a, 80% along b and 61% along c, a contrast of 20 points.", "The absorption of a small sphere of it in water has no strong, clear peak between 0.5 and 5 eV, but rises to 132 μm² per μm³ by 5 eV. The sphere's plasmon needs ε₁ near −3.5 and a small ε₂."]}, "run_times": {"this_property": ["r²SCAN single point with independent-particle optics (12 atoms, 240 k-points, 60-point k-mesh for the optics, 153 bands, k·p interpolation between the k-points): 2.4 min on 4 vCPUs (AMD EPYC)."]}}